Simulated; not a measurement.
{"formula": "Sr2SiTe2Se2", "space_group": "P2_1/m", "property": "refractive index and optical absorption", "method": {"name": "r²SCAN+rVV10 by independent particles, moved to HSE06's gap, without excitons, local fields, phonons or spin–orbit coupling", "program": "dft", "known_error": "In our tests on 54 crystals with direct gaps over 1.2 eV, it missed the refractive index measured below the gap by 3% on average, while Abbe numbers were about a quarter too high, and absorption near the edge was often only half the measured."}, "notes": ["If p, d or f levels of Te form a band edge, spin–orbit coupling mixes them, which can brighten a weak or forbidden transition, though not one that parity forbids, and can shrink the spread between polarisations.", "The onsets share the error of HSE06's gap. In our tests on 150 semiconductors to which it gave 1 to 4 eV, HSE06 missed the measured gap by 0.3 eV on average, and was up to about 1 eV too narrow in ionic ones.", "Coordinates of k are in the reciprocal axes of the conventional cell.", "The remaining notes are on the crystal's structure and ground state.", "The gap in r²SCAN+rVV10 is typically 20 to 30% too narrow, by our tests."], "caution": "Some of these results are doubtful; see the notes after them.", "structure": {"cell": {"a": 7.269, "b": 7.02, "c": 8.689, "beta": 107.37}, "sites": [["Sr", "2e", 0.2194, 0.25, 0.0527], ["Sr", "2e", 0.2267, 0.25, 0.5581], ["Si", "2e", 0.7797, 0.25, 0.6942], ["Te", "2e", 0.6016, 0.25, 0.9002], ["Te", "2e", 0.6013, 0.25, 0.4008], ["Se", "4f", 0.0119, 0.4998, 0.2525]], "relaxed_in": "r²SCAN+rVV10", "starting_structure": "a calculated one, made by putting other elements into a structure from the Materials Project or the Crystallography Open Database and relaxing it with the learned potential PET-OMat"}, "values": {"refractive_index_at_long_wavelengths": 2.52, "electronic_permittivity": 6.33, "refractive_index_at_589_nm": 2.73, "refractive_index_at_589_nm_by_polarisation": {"along b": 2.63, "perpendicular to the bc plane": 2.68, "along c": 2.88}, "birefringence_at_long_wavelengths": 0.159, "birefringence_at_589_nm": 0.248, "abbe_number": null, "onset_of_direct_absorption_at_1_per_μm_eV": 2.65, "onset_above_band_gap_eV": 0.97, "onset_of_direct_absorption_at_10_per_μm_eV": 2.93, "direct_absorption_at_589_nm_per_μm": 0.19, "efficiency_of_an_ideal_solar_cell_0.5_μm_thick_by_direct_absorption_percent": 8.4}, "ground_state": {"method": "r²SCAN+rVV10", "program": "dft", "energy_above_hull_meV_per_atom": 0, "magnetic_order": "none"}, "notes_on_the_results": {"notes": ["Every transition is moved up by 0.38 eV, which makes the least direct gap 1.98 eV, as in HSE06. The band gap in HSE06 is 1.68 eV, and without phonons nothing is absorbed between the two.", "The transition across r²SCAN+rVV10's least direct gap, at a point near k = (0.14, 0, 0.01), is weak: its Kane energy 2|p|²/m is 0.11 eV, as a mean over polarisations. The first transition at that point whose mean Kane energy is 1 eV or more lies 0.90 eV higher.", "Direct absorption that is under 1 per μm, but can still matter in a thick piece, begins at the least direct gap of 1.98 eV.", "Some polarisation reaches 1 per μm at 2.55 eV, and at 2.79 eV all of them do, a spread of 0.24 eV. The first polarisation lies perpendicular to the ab plane and the last nearly perpendicular to the bc plane, 69° apart.", "Up to 9 eV, the mean ε₂, smoothed, has a peak of 9.8 at 5.4 eV.", "Light of 589 nm lies above the direct gap, so the index there is the real part of a complex one, which we haven't tested and which can change fast with the wavelength. The mean index rises by 0.2210 from 656 to 486 nm, for an Abbe number of 7.8, which doesn't count, since the crystal absorbs at or near those wavelengths.", "Sunlight (AM1.5G) offers 23.1 mA/cm² above the band gap of 1.68 eV, of which a film 500 nm thick on a mirror, with no reflection at its front, absorbs 6.8 by direct transitions. With only the radiative loss of a perfect absorber with that gap, a film's efficiency would be 8.4%. With so indirect a gap a real film also absorbs with a phonon's help, as silicon does, and could be far more efficient.", "Spin–orbit coupling, which is left out, narrows the least direct gap by 0.09 eV, and may move the onsets by as much."]}, "run_times": {"this_property": ["HSE06 single point with band energies (14 atoms, 40 k-points, bands at 4 k-points): 39 s on 32 vCPUs (Intel Xeon).", "r²SCAN+rVV10 single point with independent-particle optics, 2 runs (14 atoms, 40 k-points): 49 s (1 k-point for the optics, 47 empty bands) and 21 min (95 empty bands) on 4 vCPUs (AMD EPYC).", "Together these used 1.8 vCPU-hours."]}}